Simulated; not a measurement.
{"formula": "TiS2", "space_group": "P-3m1", "property": "Seebeck coefficient against doping and temperature", "of": {"carriers": "electrons"}, "method": {"name": "Boltzmann equation at a constant relaxation time, on HSE06's bands with spin–orbit coupling, as our own script fitted them to its levels and r²SCAN's", "program": "The DFT code and BoltzTraP2 26.3.1", "known_error": "In our tests on five undoped semimetals at 300 K, it had the wrong sign in two, and missed the measured coefficients by 8 to 79 μV/K, while it gave another, Fe₂VAl, a false gap of about 1 eV. In our tests on 16 doped crystals with gaps under 1 eV in r²SCAN, it missed 66 measured coefficients by 20 μV/K in the median, and nine in ten by under 70."}, "notes": ["BoltzTraP2 interpolated the bands from 337 k-points that symmetry leaves distinct, and misses further points near the edges by about 2 meV.", "The undoped values hang on the gap, and the coefficient above all on the assumption that electrons and holes have the same relaxation time. At 300 K they hold only for a perfect crystal, since a real one's defects can outnumber so few carriers. At 300 K the coefficient can be tens of μV/K off, since the sums count no state over 18 kT from the Fermi level.", "Each mass is that of one parabolic band with as many electrons and the same conductivity or Seebeck coefficient. Those are of the electrons alone, and count the undoped crystal's own among them.", "The values without an axis are for grains of all orientations side by side.", "While one sign of carrier conducts, the coefficient depends on how the relaxation time changes with energy, and not on its length. The second set of values has scattering in proportion to the density of states, which in doped crystals missed measurements by more, nearly always falling short, and sometimes had the wrong sign.", "Doping only moves the Fermi level in the static crystal's bands, which is crude at 10²¹ per cm³. Phonon drag and polarons are left out, and whether the crystal can be so doped or so heated isn't calculated."], "caution": "Some of these results are doubtful; see the notes after them.", "structure": {"cell": {"a": 3.411, "c": 5.74}, "sites": [["Ti", "1a", 0, 0, 0], ["S", "2d", "1/3", "2/3", 0.2448]], "relaxed_in": "r²SCAN+rVV10", "starting_structure": "a measured one from the Crystallography Open Database"}, "values": {"net_doping_per_cm3": [1e+18, 1e+19, 1e+20, 1e+21], "seebeck_coefficient_microvolt_per_K": {"300 K": [-576, -379, -193, -68], "600 K": [-438, -478, -288, -127], "900 K": [72, -263, -344, -171]}, "seebeck_coefficient_with_scattering_by_density_of_states_microvolt_per_K": {"300 K": [-518, -321, -141, -26], "600 K": [40, -397, -221, -68], "900 K": [276, 81, -258, -108]}, "seebeck_coefficient_by_axis_microvolt_per_K": {"a": {"300 K": [-578, -381, -195, -71], "600 K": [-429, -483, -293, -132], "900 K": [62, -270, -349, -176]}, "c": {"300 K": [-563, -366, -178, -43], "600 K": [-506, -448, -255, -84], "900 K": [158, -197, -296, -118]}}, "conductivity_over_relaxation_time_1e18_per_ohm_m_s": {"300 K": [0.045, 0.45, 4.4, 38], "600 K": [0.054, 0.41, 4.0, 37], "900 K": [0.52, 0.6, 3.8, 35]}, "conductivity_over_relaxation_time_by_axis_1e18_per_ohm_m_s": {"a": {"300 K": [0.057, 0.57, 5.6, 51], "600 K": [0.072, 0.54, 5.3, 50], "900 K": [0.7, 0.8, 5.1, 48]}, "c": {"300 K": [0.02, 0.2, 1.9, 12], "600 K": [0.019, 0.15, 1.5, 10], "900 K": [0.17, 0.19, 1.2, 8.7]}}, "undoped_seebeck_coefficient_microvolt_per_K": {"300 K": 372, "600 K": 179, "900 K": 116}, "undoped_seebeck_coefficient_with_scattering_by_density_of_states_microvolt_per_K": {"300 K": 881, "600 K": 434, "900 K": 287}, "undoped_seebeck_coefficient_by_axis_microvolt_per_K": {"a": {"300 K": 436, "600 K": 194, "900 K": 105}, "c": {"300 K": -551, "600 K": 17, "900 K": 204}}, "undoped_conductivity_over_relaxation_time_1e18_per_ohm_m_s": {"300 K": 5.5e-05, "600 K": 0.043, "900 K": 0.53}, "undoped_conductivity_over_relaxation_time_by_axis_1e18_per_ohm_m_s": {"a": {"300 K": 7.7e-05, "600 K": 0.059, "900 K": 0.71}, "c": {"300 K": 1.1e-05, "600 K": 0.011, "900 K": 0.17}}, "undoped_carriers_of_each_sign_per_cm3": {"300 K": 380000000000000.0, "600 K": 3.4e+17, "900 K": 4.9e+18}, "fermi_level_above_the_conduction_band_bottom_eV": {"300 K": [-0.11, -0.05, 0.02, 0.17], "600 K": [-0.27, -0.16, -0.03, 0.15], "900 K": [-0.34, -0.28, -0.11, 0.11]}, "conductivity_mass_in_electron_masses": {"300 K": [0.63, 0.63, 0.64, 0.73], "600 K": [0.69, 0.69, 0.7, 0.77], "900 K": [0.75, 0.75, 0.75, 0.81]}, "seebeck_mass_in_electron_masses": {"300 K": [1.9, 1.9, 1.9, 2.3], "600 K": [2.1, 2.1, 2.2, 2.4], "900 K": [2.3, 2.3, 2.3, 2.5]}, "highest_power_factor_over_relaxation_time_1e10_W_per_m_K2_s": {"300 K": 18, "600 K": 60, "900 K": 100}, "doping_at_that_power_factor_per_cm3": {"300 K": 3e+20, "600 K": 1e+21, "900 K": 1e+21}, "seebeck_coefficient_at_that_power_factor_microvolt_per_K": {"300 K": -119, "600 K": -127, "900 K": -171}, "gap_of_these_bands_eV": 0.57}, "ground_state": {"method": "r²SCAN+rVV10", "program": "dft", "energy_above_hull_meV_per_atom": 0, "magnetic_order": "none"}, "notes_on_the_results": {"notes": ["The bands are r²SCAN's, corrected by a fit to HSE06's own levels at 72 k-points. Near the edges the fit misses a point that is left out of it by about 2 meV, on average.", "The bands have a gap of 0.57 eV, against a gap of 0.10 eV in r²SCAN with spin–orbit coupling.", "Within 0.3 eV of their bottom, the conduction bands have minima at L (3 valleys). Valleys with a barrier of under 15 meV between them count as one.", "The undoped crystal's own electrons and holes change the coefficient by 10 μV/K or more up to 10¹⁸ per cm³ at 600 K and up to 10¹⁹ at 900 K, and the second set's often at heavier doping and lower temperature too. Those values, of which some even have their sign reversed, hang on the gap, and on giving electrons and holes the same relaxation time.", "The highest power factor is sought among the dopings of 10¹⁷ to 10²¹ per cm³ that give the coefficient the carriers' own sign, and leave the Fermi level within 0.5 eV of the gap. At 600 and 900 K it is still rising at one of those limits.", "The remaining notes are on the crystal's structure and ground state.", "In r²SCAN+rVV10, a gap as narrow as this crystal's is often half the real one, or less."]}, "run_times": {"this_property": ["r²SCAN single point, 2 runs (3 atoms): 3 s (196 k-points) and 8 s (847 k-points) on 4 vCPUs.", "r²SCAN single point with band energies, 3 runs (3 atoms, 450 k-points): from 4 s (bands at 20 k-points) to 6 s (bands at 232 k-points) on 4 vCPUs, summing to 14 s.", "r²SCAN+SOC single point with band energies, 4 runs (3 atoms, 375 k-points): from 7 s (bands at 14 k-points) to 32 s (bands at 94 k-points) on 4 vCPUs, summing to 80 s.", "r²SCAN+SOC single point with band energies (3 atoms, 375 k-points, bands at 200 k-points): 9 s on 16 vCPUs (AMD EPYC).", "Gaussian-process model of a hybrid's correction to the bands, 3 runs: 1 s each on 4 vCPUs (AMD EPYC), summing to 3 s.", "HSE06+SOC single point with band energies, 2 runs (3 atoms, 144 k-points, light settings): 1.8 min (bands at 20 k-points) and 2.7 min (bands at 28 k-points) on 16 vCPUs (AMD EPYC).", "BoltzTraP2, band interpolation and Boltzmann transport (3 atoms, 6 bands, 337 irreducible k-points): 12 s on 4 vCPUs (AMD EPYC).", "BoltzTraP2, band interpolation and search for valleys (3 atoms, 6 bands, 337 irreducible k-points): 8 s on 4 vCPUs (AMD EPYC).", "Together these used 84 vCPU-minutes."]}}